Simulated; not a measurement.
{"series": "Molecular crystals with B bonded to C, N, and no metal", "what_changes": "the molecule", "about": "These values are gathered from the members' own records, and the series may have further members that aren't given here. A pair of members is compared in the methods that have both. The methods disagree on it if two put it in opposite orders, each by more than any stated margin, and it's otherwise too close to tell if one is within that margin. Signs are counted likewise. A percentage is null where the mean size is within the margin. Agreement between methods doesn't show that they're right.", "quantities": [{"quantity": "the static energy of sublimation, in kJ/mol", "methods_and_checks": ["Plane-wave PAW DFT in VASP 6.6.1, at 520 eV, without spin–orbit coupling. rev-vdW-DF2 relaxed the crystal, with its cell and in its starting symmetry unless a mode at Γ proved clearly unstable, and the free molecule. r²SCAN-D4, r²SCAN+rVV10 and, in all but the dearest crystals, PBE0-D4 are single points on those structures. The compound is taken to stay this crystal and to evaporate whole: melting, other crystal forms, the loss of a ligand and decomposition weren't calculated, so a value doesn't show that it can be sublimed. In a check against measurements, rev-vdW-DF2 met our marks for enthalpies and temperatures, but missed our mark for changes between like compounds. They're mostly halides, carbonyls, cyclopentadienyls and β-diketonates, with no amide or alkoxide. Some vibrations, single points and gases' shapes were redone after its first scores. On 69 measured crystals the enthalpy's mean error was 13% in rev-vdW-DF2, 13% in r²SCAN-D4, 19% in r²SCAN+rVV10 and 11% in PBE0-D4, with biases of +8%, +3%, +17% and +3%. Part of that is the measurements', as two of one compound differ by 13% on average, in the 39 that have several. In rev-vdW-DF2 the change between 92 like pairs was off by 14 kJ/mol (81% of its mean size), with the right sign in 40 of the 53 changes of 10 kJ/mol or more. On 29, the kelvins at which a measured pressure is reached were off by 8%, 12%, 8% and 12%, in that order of methods, and the pressures by a mean 1.0, 1.6, 1.0 and 1.7 powers of ten. For the 16 metal-organics, hypothetical packings included, log10 of the calculated pressure over the measured one averaged +1.2, +1.9, +0.1 and +2.4, and 9 M(acac)3's entropies of sublimation were 12 to 20% too high, which r²SCAN+rVV10's high enthalpies offset. Hypothetical packings were off by 24% in 25 enthalpies and 15% in 6 temperatures, in rev-vdW-DF2. The worst temperature, ZrBr4's, was off by -44%."], "members": [{"member": "C10H24B2N4 (CN(C)B(C#CB(N(C)C)N(C)C)N(C)C) in P-1, COD 4119270", "rev-vdW-DF2": 126.0, "r²SCAN-D4": 114.4, "r²SCAN+rVV10": 131.2, "PBE0-D4": 102.5}, {"member": "C14H29BN2 (C#CB(N(C(C)C)C(C)C)N(C(C)C)C(C)C) in Pbca, COD 7012888", "rev-vdW-DF2": 103.4, "r²SCAN-D4": 89.7, "r²SCAN+rVV10": 105.1, "PBE0-D4": 83.1}, {"member": "C12H24B3N3 (C1CCN2B(C1)N1CCCCB1N1CCCCB21) in C2/c, COD 4106646", "rev-vdW-DF2": 124.6, "r²SCAN-D4": 108.6, "r²SCAN+rVV10": 124.4, "PBE0-D4": 103.1}], "agreement": {"margin": 2.0, "all methods": {"on_each_member's_sign": {"agree": 3, "disagree": 0}, "on_each_pair's_order": {"agree": 2, "disagree": 0, "too_close_to_tell": 1}}, "r²SCAN-D4 against rev-vdW-DF2": {"on_each_member's_sign": {"agree": 3, "disagree": 0}, "on_each_pair's_order": {"agree": 2, "disagree": 0, "too_close_to_tell": 1}, "mean_difference": -13.8, "mean_absolute_difference_as_percent_of_the_mean_size": 11.7, "mean_absolute_difference_in_changes_between_members_as_percent_of_their_mean_size": 19.5}, "r²SCAN+rVV10 against rev-vdW-DF2": {"on_each_member's_sign": {"agree": 3, "disagree": 0}, "on_each_pair's_order": {"agree": 2, "disagree": 0, "too_close_to_tell": 1}, "mean_difference": 2.23, "mean_absolute_difference_as_percent_of_the_mean_size": 2.0, "mean_absolute_difference_in_changes_between_members_as_percent_of_their_mean_size": 23.9}, "PBE0-D4 against rev-vdW-DF2": {"on_each_member's_sign": {"agree": 3, "disagree": 0}, "on_each_pair's_order": {"agree": 2, "disagree": 0, "too_close_to_tell": 1}, "mean_difference": -21.8, "mean_absolute_difference_as_percent_of_the_mean_size": 18.4, "mean_absolute_difference_in_changes_between_members_as_percent_of_their_mean_size": 14.2}}}]}